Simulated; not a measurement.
{"formula": "PbTiO3", "space_group": "P4mm", "property": "a dopant's or impurity's charge states, levels and formation energy", "of": {"defect": "Cr on Pb's site"}, "series": ["Guests on Pb's site in PbTiO3 (P4mm)", "Cr on Pb's site in different crystals"], "results": {"r²SCAN": {"method": {"name": "r²SCAN supercell at one k-point, searched from several starting structures in PBEsol, corrected for its size, and set against HSE06's band edges, with the energies of the states that are stable or nearly so from a larger supercell of 115 atoms", "program": "VASP 6.6.1 for the supercells and the alignment of the band edges, and our DFT code for the host's permittivities, gap in HSE06 and competing phases, with our own scripts for the search, the relaxations and the size correction", "known_error": "As it's run here, against 45 measured levels of 3d metals on a site (19 in Si or Ge), this method was 0.21 eV off on average, or 17% of the gap (101% at worst), and mostly too high, where guessing mid-gap is 24% off. Any that it didn't find in the gap (8) count as at its edge. That missed our pass mark, since it often mistook the change from one guest to another. As it's run here, 30 levels of 3d metals were 0.19 eV from measured ones on average, or 22% of their mean depth, and mostly too high. Any that it didn't find in the gap (1) count as at its edge. The tests of the method as it's run here weren't blind: the calculation, and our rules for which values count, were refined after results on those cases had been seen, though nothing was fitted to them. With earlier builds and no larger supercell, a blind test passed our mark on 28 levels of Ti to Cu, nearly all in tetrahedral semiconductors, whose depths were 0.18 eV from measured ones on average (21% of the mean depth), though both in gaps of over 3.5 eV were 0.8 eV too high. Formation energies were checked only for 8 interstitial 3d metals in Si, and were 0.43 eV (16%) from measured ones on average, and mostly too low.", "formation_energies": "They are VASP's, all lowered by 0.03 eV, which is our DFT code's difference from it on single points at a charge of +1, each with its own elements. That is because VASP's PAW files here are lighter."}, "values": {"host_band_gap_in_HSE06_eV": 3.06, "stable_charges": [3, 1, 0], "further_charges_may_be_stable": true, "transition_levels": [{"charges": "+3/+1", "above_valence_band_eV": 0.99, "below_conduction_band_eV": 2.07}, {"charges": "+1/0", "above_valence_band_eV": 1.55, "below_conduction_band_eV": 1.5}], "formation_energy_with_fermi_level_at_valence_band_top_eV": {"+4": -1.22, "+3": -1.79, "+2": -0.33, "+1": 0.19, "0": 1.74, "-2": 8.29}, "formation_energy_with_fermi_level_in_mid_gap_eV": 1.72, "growth_for_these_energies": {"favours_the_defect": "most", "chemical_potentials_from_elements_at_0_K_eV": {"Cr": -2.1, "Pb": 0.0}, "in_equilibrium_with": ["elemental Pb", "solid Cr₂O₃ from the Materials Project", "solid PbTi₃O₇ from the Materials Project"]}, "unpaired_electrons": {"+3": 1, "+1": 3, "0": 4}, "capture_of_a_carrier": {"charge_before": 0, "captures": "hole", "zero_phonon_line_eV": 1.55, "relaxation_energy_eV": 1.08, "huang_rhys_factor": null, "classical_barrier_to_nonradiative_capture_eV": 0.05, "emission_peak_if_radiative_eV": null, "emission_width_at_300_K_eV": null}}, "bader_charges": {"method": "Bader's partition of r²SCAN's density in our DFT code, on VASP's structures and spins, in units of e. They are usually much smaller than formal charges.", "by_the_cell's_charge": {"+3": {"guest": 2.11, "atom_that_it_replaces": 1.43, "nearest_neighbours": [{"element": "O", "count": 5, "mean_charge": -1.1, "in_the_perfect_crystal": -1.25}]}, "+1": {"guest": 1.84, "atom_that_it_replaces": 1.43, "nearest_neighbours": [{"element": "O", "count": 5, "mean_charge": -1.22, "in_the_perfect_crystal": -1.23}]}, "0": {"guest": 1.41, "atom_that_it_replaces": 1.43, "nearest_neighbours": [{"element": "O", "count": 4, "mean_charge": -1.3, "in_the_perfect_crystal": -1.27}]}}}, "second_code": {"method": "Our DFT code repeated the stable states in r²SCAN as single points on VASP's structures and spins, with its own PAW files and its own energies of the elements. It then searched each for a lower electronic state, with the spin free and the atoms held. The structures, the band edges, any change in a larger supercell and any hydrogen-like estimate are taken from the first calculation, so those aren't checked.", "levels_above_valence_band": {"(+3/+1)": {"VASP_eV": 0.99, "dft_eV": 1.02, "difference_as_percent_of_the_gap": 1.2}, "(+1/0)": {"VASP_eV": 1.55, "dft_eV": 1.53, "difference_as_percent_of_the_gap": -0.8}}, "formation_energy_from_the_elements_in_mid_gap": {"VASP_eV": -0.35, "dft_eV": -0.38, "difference_as_percent": -8.0}, "search_by_charge": {"+3": "It found no state more than 0.05 eV lower.", "+1": "It found no state more than 0.05 eV lower.", "0": "It found no state more than 0.05 eV lower."}}}, "HSE06": {"method": {"name": "HSE06 supercell at one k-point, with the atoms relaxed from where r²SCAN left them after a search in PBEsol, and corrected for its size, with r²SCAN's changes of energy in a larger supercell of 115 atoms", "program": "Our DFT code, after the semilocal runs in VASP 6.6.1, with our own scripts for the search, the relaxations and the size correction", "known_error": "As it's run here, against 45 measured levels of 3d metals on a site (19 in Si or Ge), this method was 0.18 eV off on average, or 16% of the gap (101% at worst), where guessing mid-gap is 24% off. Any that it didn't find in the gap (7) count as at its edge. That missed our pass mark, since it often mistook the change from one guest to another. As it's run here, 30 levels of 3d metals were 0.18 eV from measured ones on average, or 21% of their mean depth. Any that it didn't find in the gap (5) count as at its edge. The tests of the method as it's run here weren't blind: the calculation, and our rules for which values count, were refined after results on those cases had been seen, though nothing was fitted to them."}, "values": {"host_band_gap_eV": 3.12, "stable_charges": null, "transition_levels": [{"charges": "+3/+1", "above_valence_band_eV": null, "below_conduction_band_eV": null}, {"charges": "+1/0", "above_valence_band_eV": null, "below_conduction_band_eV": null}, {"charges": "0/-2", "above_valence_band_eV": null, "below_conduction_band_eV": null}]}}, "DD-RSH-CAM": {"method": {"name": "DD-RSH-CAM supercell at one k-point, with the atoms relaxed from where r²SCAN left them after a search in PBEsol, and corrected for its size, with r²SCAN's changes of energy in a larger supercell of 115 atoms", "program": "Our DFT code, after the semilocal runs in VASP 6.6.1, with our own scripts for the search, the relaxations and the size correction", "known_error": "As it's run here, against 42 measured levels of 3d metals on a site (19 in Si or Ge), this method was 0.23 eV off on average, or 19% of the gap (89% at worst), where guessing mid-gap is 24% off. Any that it didn't find in the gap (7) count as at its edge. That missed our pass mark, since it often mistook the change from one guest to another. It gave no value for 3 more. As it's run here, 27 levels of 3d metals were 0.44 eV from measured ones on average, or 51% of their mean depth. We count that as a miss. Any that it didn't find in the gap (7) count as at its edge. It gave no value for 3 more, which may be the harder ones. The tests of the method as it's run here weren't blind: the calculation, and our rules for which values count, were refined after results on those cases had been seen, though nothing was fitted to them."}, "values": {"host_band_gap_eV": 3.86, "stable_charges": null, "transition_levels": [{"charges": "+3/+1", "above_valence_band_eV": null, "below_conduction_band_eV": null}, {"charges": "+1/0", "above_valence_band_eV": null, "below_conduction_band_eV": null}, {"charges": "0/-2", "above_valence_band_eV": null, "below_conduction_band_eV": null}]}}}, "formation_energy_from_the_elements_in_mid_gap": {"about": "The guest comes from its element at 0 K, and any atom that it replaces returns to its own, so no compound limits their chemical potentials. The Fermi level is in the middle of HSE06's gap, and each method has its own lowest charge there. The elements have r²SCAN's structures and magnetic orders in each method, but for weak moments and moves worth under 0.05 eV, and any change that r²SCAN found in a larger supercell is added in each. Unless it's noted otherwise, the r²SCAN and rev-vdW-DF2 values are VASP's, shifted by our DFT code's difference from it on single points in r²SCAN. The HSE06 value comes from the same code and supercells as its levels, with no dispersion forces. The rev-vdW-DF2 value comes from single points in VASP on r²SCAN's structures and spins, at each charge within 0.5 eV of the lowest in r²SCAN. HSE06's and rev-vdW-DF2's formation energies haven't been checked against measurements. The charge in mid-gap is +1 in r²SCAN, 0 in rev-vdW-DF2.", "r²SCAN": {"program": "VASP, shifted towards our DFT code", "charge": 1, "energy_eV": -0.38}, "HSE06": {"no_value": "It isn't settled in this method."}, "rev-vdW-DF2": {"program": "VASP, shifted towards our DFT code", "charge": 0, "energy_eV": 0.27}, "agreement": {"on_the_sign": "they disagree", "spread_eV": 0.65, "spread_as_percent_of_the_mean_size": 200}}, "explaining_quantities": {"about": "These are for the first supercell, and the charges that came out stable, except those whose energy is only an estimate. Each functional relaxes from the last one's structure, and stops once it's predicted to gain under 8 meV more (16 in r²SCAN, after its first step), so distances may be a few hundredths of an Å off its own minimum, or still the last one's. One k-point can split bonds that should be equal, by as much as 6% for a soft centre in a narrow gap, and so a splitting of that size doesn't show a real distortion. A guest's move off its site may be false too. Orbitals are Kohn–Sham ones at the supercell's one k-point, which misses the band edges, and count from that functional's own valence-band top with no correction for the cell's charge, so they aren't transition levels. The nearest atoms needn't all be bonded.", "host_band_edges_on_r²SCAN's_structure_with_the_mean_potentials_aligned": {"r²SCAN": {"valence_band_top_eV": 0.0, "conduction_band_bottom_eV": 2.14}, "HSE06": {"valence_band_top_eV": -0.37, "conduction_band_bottom_eV": 2.69}}, "host_static_permittivity_in_r²SCAN_principal_values": [16.8, 52.2, 52.2], "r²SCAN": {"moments_and_shares": "within VASP's atomic spheres", "nearest_atoms_of_the_replaced_atom_Å": {"O": [2.48, 2.8, 2.8, 2.81, 2.81]}, "by_charge": {"+3": {"nearest_atoms_Å": {"O": [1.55, 1.86, 1.86, 1.87, 1.88], "Ti": [3.0, 3.02, 3.02]}, "guest_off_its_site_Å": 0.93, "largest_move_of_a_host_atom_Å": 2.55, "the_cell's_moment_μB": 1, "moment_on_the_guest_μB": 1.06, "highest_filled_orbital": {"eV": -0.53, "percent_on_the_guest": 1}, "lowest_empty_orbital": {"eV": 1.96, "percent_on_the_guest": 62}}, "+1": {"nearest_atoms_Å": {"O": [1.86, 2.02, 2.03, 2.04, 2.04, 2.98], "Ti": [2.91, 2.91]}, "guest_off_its_site_Å": 0.76, "largest_move_of_a_host_atom_Å": 0.57, "the_cell's_moment_μB": 3, "moment_on_the_guest_μB": 2.65, "highest_filled_orbital": {"eV": -0.31, "percent_on_the_guest": 59}, "lowest_empty_orbital": {"eV": 2.1, "percent_on_the_guest": 1}}, "0": {"nearest_atoms_Å": {"O": [1.96, 1.96, 1.96, 1.96], "Ti": [2.89, 2.89, 2.9, 2.89]}, "guest_off_its_site_Å": 1.25, "largest_move_of_a_host_atom_Å": 0.11, "the_cell's_moment_μB": 4, "moment_on_the_guest_μB": 3.17, "highest_filled_orbital": {"eV": 0.99, "percent_on_the_guest": 83}, "lowest_empty_orbital": {"eV": 2.06, "percent_on_the_guest": 1}}}}, "HSE06": {"moments_and_shares": "Hirshfeld's and Voronoi's, in our DFT code", "nearest_atoms_of_the_replaced_atom_Å": {"O": [2.46, 2.46, 2.46, 2.46, 2.82, 2.82, 2.82, 2.82]}, "by_charge": {"+3": {"is_settled": false, "nearest_atoms_Å": {"O": [1.52, 1.86, 1.86, 1.87, 1.88], "Ti": [3.0, 3.02, 3.02]}, "guest_off_its_site_Å": 0.92, "largest_move_of_a_host_atom_Å": 2.55, "the_cell's_moment_μB": 1, "moment_on_the_guest_μB": 1.08, "highest_filled_orbital": {"eV": -0.57, "percent_on_the_guest": 0}, "lowest_empty_orbital": {"eV": 3.02, "percent_on_the_guest": 52}}, "+1": {"is_settled": false, "nearest_atoms_Å": {"O": [1.85, 2.0, 2.01, 2.07, 2.07, 2.95], "Ti": [2.92, 2.92]}, "guest_off_its_site_Å": 0.73, "largest_move_of_a_host_atom_Å": 0.56, "the_cell's_moment_μB": 3, "moment_on_the_guest_μB": 2.81, "highest_filled_orbital": {"eV": -0.6, "percent_on_the_guest": 3}, "lowest_empty_orbital": {"eV": 3.12, "percent_on_the_guest": 1}}, "0": {"is_settled": false, "nearest_atoms_Å": {"O": [1.98, 1.98, 1.98, 1.98], "Ti": [2.92, 2.93, 2.93, 2.93]}, "guest_off_its_site_Å": 1.11, "largest_move_of_a_host_atom_Å": 0.08, "the_cell's_moment_μB": 4, "moment_on_the_guest_μB": 3.57, "highest_filled_orbital": {"eV": 0.35, "percent_on_the_guest": 73}, "lowest_empty_orbital": {"eV": 3.08, "percent_on_the_guest": 1}}, "-2": {"is_settled": false, "nearest_atoms_Å": {"O": [1.96, 1.97, 1.97, 1.98], "Ti": [2.86, 2.89, 2.91, 2.93]}, "guest_off_its_site_Å": 1.19, "largest_move_of_a_host_atom_Å": 0.17, "the_cell's_moment_μB": 4, "moment_on_the_guest_μB": 3.53, "highest_filled_orbital": {"eV": 2.01, "percent_on_the_guest": 0}, "lowest_empty_orbital": {"eV": 3.27, "percent_on_the_guest": 1}}}}, "DD-RSH-CAM": {"moments_and_shares": "Hirshfeld's and Voronoi's, in our DFT code", "nearest_atoms_of_the_replaced_atom_Å": {"O": [2.45, 2.45, 2.45, 2.45, 2.83, 2.83, 2.83, 2.83]}, "by_charge": {"+3": {"is_settled": false, "nearest_atoms_Å": {"O": [1.51, 1.84, 1.85, 1.85, 1.87], "Ti": [2.99, 3.01, 3.01]}, "guest_off_its_site_Å": 0.95, "largest_move_of_a_host_atom_Å": 2.55, "the_cell's_moment_μB": 1, "moment_on_the_guest_μB": 1.28, "highest_filled_orbital": {"eV": -0.56, "percent_on_the_guest": 0}, "lowest_empty_orbital": {"eV": 3.55, "percent_on_the_guest": 51}}, "+1": {"is_settled": false, "nearest_atoms_Å": {"O": [1.85, 2.0, 2.01, 2.07, 2.07, 2.95], "Ti": [2.91, 2.92]}, "guest_off_its_site_Å": 0.73, "largest_move_of_a_host_atom_Å": 0.57, "the_cell's_moment_μB": 3, "moment_on_the_guest_μB": 2.85, "highest_filled_orbital": {"eV": -0.61, "percent_on_the_guest": 0}, "lowest_empty_orbital": {"eV": 3.86, "percent_on_the_guest": 0}}, "0": {"is_settled": false, "nearest_atoms_Å": {"O": [1.98, 1.98, 1.98, 1.98], "Ti": [2.93, 2.94, 2.94, 2.94]}, "guest_off_its_site_Å": 1.06, "largest_move_of_a_host_atom_Å": 0.08, "the_cell's_moment_μB": 4, "moment_on_the_guest_μB": 3.65, "highest_filled_orbital": {"eV": -0.22, "percent_on_the_guest": 69}, "lowest_empty_orbital": {"eV": 3.83, "percent_on_the_guest": 1}}, "-2": {"is_settled": false, "nearest_atoms_Å": {"O": [1.97, 1.98, 1.98, 1.98], "Ti": [2.89, 2.91, 2.92, 2.93]}, "guest_off_its_site_Å": 1.13, "largest_move_of_a_host_atom_Å": 0.18, "the_cell's_moment_μB": 4, "moment_on_the_guest_μB": 3.63, "highest_filled_orbital": {"eV": 1.04, "percent_on_the_guest": 0}, "lowest_empty_orbital": {"eV": 3.93, "percent_on_the_guest": 1}}}}}, "structure": {"host": {"relaxed_in": "r²SCAN", "relaxed_by": "our DFT code", "cell": {"a": 3.842, "c": 4.483}, "sites": [["Pb", "1a", 0, 0, 0], ["Ti", "1b", 0.5, 0.5, 0.4515], ["O", "1b", 0.5, 0.5, 0.8398], ["O", "2c", 0.5, 0, 0.3487]], "starting_structure": "a measured one from the Crystallography Open Database"}, "defect_in_r²SCAN": {"supercell_vectors_Å": [[7.685, -3.842, 4.483], [3.842, 7.685, -4.483], [-3.842, 7.685, 4.483]], "the_16_nearest_atoms_from_the_guest_by_charge_Å": {"+3": [["O", -0.08, 0.08, -1.55], ["O", 0.01, 1.73, 0.68], ["O", -1.74, 0.0, 0.66], ["O", 0.02, -1.77, 0.61], ["O", 1.79, -0.01, 0.56], ["Ti", -1.95, -2.0, 1.11], ["Ti", -1.96, 1.94, 1.23], ["Ti", 2.01, 1.95, 1.13], ["Ti", 2.05, -1.99, 1.07], ["O", -1.98, -2.02, -1.66], ["O", 2.07, -2.02, -1.58], ["O", 2.05, 2.0, -1.64], ["Pb", 0.06, -0.05, 3.63], ["Pb", 3.67, 0.1, -1.1], ["Pb", 0.01, -3.82, -0.99], ["O", 2.02, 1.81, 2.88]], "+1": [["O", 0.01, -1.42, 1.2], ["O", 1.6, 0.59, 1.09], ["O", -1.61, 0.58, 1.09], ["O", 1.44, -0.97, -1.07], ["O", -1.44, -0.96, -1.09], ["Ti", -1.97, -1.31, 1.69], ["Ti", 1.98, -1.32, 1.68], ["O", -0.03, 2.73, 1.18], ["Pb", 0.01, -3.33, -0.42], ["O", 1.91, 2.59, -1.07], ["O", -1.94, 2.62, -1.12], ["Ti", 1.83, 2.55, 1.57], ["Ti", 1.82, -1.19, -2.81], ["Ti", -1.87, 2.56, 1.61], ["Ti", -1.8, -1.2, -2.83], ["O", -0.01, -1.2, -3.48]], "0": [["O", 0.0, 1.93, 0.33], ["O", -1.93, 0.0, 0.34], ["O", 1.93, 0.0, 0.34], ["O", 0.01, -1.93, 0.34], ["Ti", -1.97, -1.97, 0.77], ["Ti", 1.97, 1.98, 0.75], ["Ti", 1.98, -1.96, 0.77], ["Ti", -1.97, 1.98, 0.77], ["Pb", 0.01, 0.02, 3.3], ["O", -1.97, -1.98, -1.88], ["O", 1.99, -1.98, -1.88], ["O", -1.98, 1.99, -1.89], ["O", 1.99, 1.98, -1.89], ["O", 1.96, 1.96, 2.51], ["O", -1.94, 1.96, 2.53], ["O", -1.95, -1.95, 2.53]]}}}, "notes": {"on all the methods": ["Charges from +4 to −2 were calculated, in a supercell of 60 atoms whose images lie 9.7 Å apart. There, at one mean-value k-point, away from Γ, VASP relaxed 101 defect structures with PBEsol, and then, with r²SCAN, the best at each charge that the defect held. A relaxation stops, often at its first step in the second functional, once it is predicted to gain under 4 meV more in the first or 8 meV in the second (16 after its first step), and that gain is counted. One that runs out of steps may have up to 50 meV left. The size correction (after Kumagai and Oba) uses a static permittivity of 17 to 52 by axis. Of the structures in PBEsol, 36 began from random distortions, at charges of +3, +1 and 0, and two of these came to no usable end. Where PBEsol left other forms near the best there, the lowest few were relaxed in r²SCAN too. Last, seven in PBEsol began from the best structure of a nearby charge. That stage, with its finds carried to nearby charges, lowered the first supercell's own state by 0.06 eV at +1. Afterwards the best structure was relaxed again in r²SCAN with another net moment: 2 μB at −2 and 4 μB at −2. Such starting structures were picked by the spins that a hybrid or a second code had found in a first pass, by close d orbitals, or by the next charge's new spin. That gave a lower state, in the first supercell by 0.86 eV at −2 (from 0 to 2 μB). With 4 μB at −2 it came to no usable end.", "Only the nearest neighbours are listed, so longer bonds may be left out.", "Every value leaves out spin–orbit coupling, which in r²SCAN narrows the host's gap by 0.02 eV (1%).", "The host was relaxed with its symmetry kept. On a coarser k-mesh that both codes took, VASP's gap with the supercell's PAW files differs from our DFT code's in HSE06 by −0.065 eV (−2.1%), and in DD-RSH-CAM by −0.062 eV (−1.7%). The conduction-band bottom is set by our DFT code's gap, so depths below it from VASP's cells would change by as much against VASP's own.", "DD-RSH-CAM's share of exact exchange comes from the electronic permittivity in r²SCAN, and wasn't made self-consistent. Fitted to the screening in the random-phase approximation on r²SCAN's bands, its inverse range is 1.40 Å⁻¹.", "The search can still miss a lower structure. In 91 settled defects of a random sample, twelve further random starting structures at each charge that they held lowered the least energy at some Fermi level by over 0.1 eV in 11, in r²SCAN's first supercell. The median of those falls was 0.4 eV (17% of the gap), and the largest 1.9 eV. Counting unstable charges too, 27 of 424 states fell by over 0.1 eV. This record's values include no such further random structures.", "At a charge of +1, the stage with random starts replaced the search's earlier state, for a gain of under 0.5 eV. That earlier state didn't go on to any larger supercell or hybrid, where it could be the lower. ", "To scale any error here, 0.1 eV is 3.3% of this crystal's gap in HSE06. The tests and other runs of ours that the methods' notes cite mostly used earlier builds of the programs."], "on r²SCAN": ["Aligned by the mean electrostatic potential, HSE06's valence-band top lies 0.37 eV below r²SCAN's, and its conduction-band bottom 0.55 eV above r²SCAN's, whose gap is 2.14 eV with the supercell's settings. Unless it is said below, a deep level stays put while those edges move, so its depth changes by that edge's shift.", "With r²SCAN, VASP also relaxed the states that are stable or nearly so in a larger supercell, of 115 atoms whose images lie 12.2 Å apart, and corrected them likewise. That changed their energies by −0.02 eV at +3, −0.27 eV at +2, −0.07 eV at +1 and −0.04 eV at 0. The results include those changes, while the structures and the relaxation that follows a capture are the first cell's. Any other charge takes the change of the nearest one that was repeated. Counting from the valence-band top, the first cell alone gave (+3/+1) at 1.01 eV; (+1/0) at 1.53 eV.", "The level (+3/+1) takes more than one electron at once (negative U), and there the charge +2 lies 0.46 eV higher. No negative state was found to be stable in the gap (though the crossing (0/−2) lies only 0.22 eV inside the conduction band).", "At a charge of +3, with one unpaired electron and 83% of the atoms' spin on one Cr, it has 5 O at 1.55 to 1.88 Å, where Pb had 8 O at 2.48 to 2.81 Å (of which 3 O are now 3.29 Å away), and lies 0.9 Å off the site, and one O atom has moved 2.5 Å towards the defect's site. At a charge of +1, with three unpaired electrons and 96% of the atoms' spin on one Cr, it has 5 O at 1.86 to 2.04 Å, where Pb had 8 O at 2.48 to 2.81 Å (of which 3 O are now 2.98 to 3.45 Å away), and lies 0.8 Å off the site. At a charge of 0, with four unpaired electrons and 94% of the atoms' spin on one Cr, it has 4 O at 1.96 Å, where Pb had 8 O at 2.48 to 2.81 Å (of which 4 O are now 3.38 Å away), and lies 1.2 Å off the site.", "At a charge of 0 the defect can capture a hole from the valence-band top, which frees 1.55 eV. The atoms then move, by 10.2 amu^½ Å in mass-weighted distance, and give 1.08 eV to phonons, so the emission peaks at 0.48 eV. Of that relaxation, 0.29 eV is the correction for the cell's size, mostly for the ions' polarisation beyond it. The motion and its forces are only those within the cell. By the forces that set off that motion, the phonons' mean energy is 54 meV. That makes the band 0.57 eV wide at half its height in the cold, and 0.64 eV at 300 K. The two states' parabolas cross 0.05 eV up, which is the classical barrier to capture without light. Any error in HSE06's gap passes into these energies. Stiff modes rule the phonons' mean energy, and far softer ones the atoms' motion, so that Huang–Rhys factor can't be trusted. This isn't the light of a transition within Cr's own d or f shells, which wasn't calculated. By these energies so much of what the capture frees goes to phonons that it would hardly give light, so its peak and width are only for information. In our tests of an earlier version of this method in GaN, emission peaks were 0.15 to 0.9 eV too low, or 4 to 26% of its gap.", "At a charge of +2, 0 and −2 at least one starting structure didn't settle, or moved atoms too far out for this cell, and is left out. Where Cr has a partly filled d or f shell, its levels are less sure, since r²SCAN misplaces such a shell. At a charge of −2 a state with four unpaired electrons lay lowest in PBEsol, but had some of its charge in a band. So the one that was kept, with two unpaired electrons, may be an excited state, and that charge more stable than it seems.", "These further numbers aren't settled. A state at a charge of −1 isn't counted, since some of the charge is in a band. If it is counted, then by r²SCAN's own states, at +4, +3, +2, +1, 0, −1 and −2, (0/−1) lies 0.11 eV below the conduction-band bottom. A carrier in a wide orbital is counted from its band edge there, and moves with it from r²SCAN to HSE06. The energy of so spread an electron depends on the cell. At its one k-point, the perfect crystal's lowest empty level lies 0.00 eV above the conduction-band bottom.", "O₂ is taken as no richer than at 1000 K and 1 bar, and all else is at 0 K. With the Fermi level less than 0.60 eV above the valence-band top its energy is below zero, so it would form until it had pushed the Fermi level back.", "At a charge of −2, where it isn't stable, the last carriers may be the band's own, which only so small a cell holds near the defect. In such a compound of Pb and Ti, HSE06's gap may be too wide as well as too narrow, and the levels' depths err with it. The edges' error also passes into the formation energies of charged states, and of those with a shallow or localised carrier.", "The chemical potentials rest on energies at 0 K in r²SCAN, by our DFT code, of the elements, the host and any competing phases, each relaxed within its symmetry and searched for lower magnetic states in small cells. Those phases were picked from lists of known and predicted crystals by earlier calculations and learned potentials' estimates, so one may have been missed. Unmeasured cells that seem to be only the host with a little of the guest weren't counted."], "on HSE06": ["Our DFT code then relaxed the perfect cell and eight of the defect's structures in HSE06, on the same lattice. The perfect cell's atoms moved by up to 0.04 Å, which gained 0.22 eV, and the defect's structures were given the same moves beforehand. The valence-band top and the gap of 3.12 eV are HSE06's by our DFT code for the crystal's own cell, whose atoms were relaxed likewise, but on a k-mesh and with its symmetry kept. That widened the gap by 0.06 eV.", "At each structure's end our DFT code searched for a lower electronic state, with the net spin free. The atoms were held in that search, so it can miss a state that is lower only once they have moved. For the states that count it found none more than 0.03 eV lower.", "With r²SCAN, VASP also relaxed the states that are stable or nearly so in a larger supercell, of 115 atoms whose images lie 12.2 Å apart, and corrected them likewise. That changed their energies by −0.02 eV at +3, −0.27 eV at +2, −0.07 eV at +1 and −0.04 eV at 0. HSE06 wasn't run in that cell, and its energies at those charges are given the same changes. Any other charge takes the change of the nearest one that was repeated.", "As the Fermi level rises through the gap, the defect's charge seems to go from +3 to +1, then 0, then −2. (+3/+1) isn't settled, and came out 0.77 eV above the valence-band top and 2.34 eV below the conduction-band bottom. It takes more than one electron at once (negative U), and there the charge +2 lies 0.57 eV higher. (+1/0) isn't settled, and came out 1.25 eV above the valence-band top and 1.87 eV below the conduction-band bottom. (0/−2) isn't settled: at a charge of −1, a further hole may well be held like the one before it, but this method can't show by how much. Whatever that state's energy, the charges 0 and −2 cross 2.76 eV above the valence-band top and 0.36 eV below the conduction-band bottom. The charge of 0 may not be stable at all, since the state at a charge of −1 may lie lower.", "Counting from the valence-band top, the study from r²SCAN's energies, in HSE06's gap of 3.06 eV on r²SCAN's structure, has (+3/+1) at 0.99 eV; (+1/0) at 1.55 eV.", "At a charge of +3, with one unpaired electron and 81% of the atoms' spin on one Cr, it has 5 O at 1.52 to 1.88 Å, where Pb had 8 O at 2.45 to 2.83 Å (of which 3 O are now 3.31 Å away), and lies 0.9 Å off the site, and one O atom has moved 2.6 Å towards the defect's site. At a charge of +1, with three unpaired electrons and 94% of the atoms' spin on one Cr, it has 5 O at 1.85 to 2.07 Å, where Pb had 8 O at 2.45 to 2.83 Å (of which 3 O are now 2.95 to 3.43 Å away), and lies 0.7 Å off the site. At a charge of 0, with four unpaired electrons and 89% of the atoms' spin on one Cr, it has 4 O at 1.98 Å, where Pb had 8 O at 2.45 to 2.83 Å (of which 4 O are now 3.33 Å away), and lies 1.1 Å off the site. At a charge of −2, with four unpaired electrons and 62% of the atoms' spin on one Cr, it has 4 O at 1.97 Å, where Pb had 8 O at 2.45 to 2.83 Å (of which 4 O are now 3.29 to 3.40 Å away), and lies 1.2 Å off the site.", "The defect's own relaxation in HSE06 gained 0.30 eV at +4, 0.28 eV at +3, 0.06 eV at +2, 0.03 eV at +1, 0.04 eV at 0 and 0.41 eV at −2.", "The following capture's numbers are only for information, and aren't settled, since its level isn't. At a charge of +1 the defect can capture an electron from the conduction-band bottom, which frees 1.87 eV. Its luminescence isn't settled, since with the atoms held the charge of 0 didn't stay on the defect, so these numbers are only for information. The atoms then move, by 9.6 amu^½ Å in mass-weighted distance, and give 1.82 eV to phonons, so the emission peaks at 0.05 eV. Of that relaxation, 0.14 eV is the correction for the cell's size, mostly for the ions' polarisation beyond it. The motion and its forces are only those within the cell. By the forces that set off that motion, the phonons' mean energy is 12 meV, and so the Huang–Rhys factor is 153. That makes the band 0.35 eV wide at half its height in the cold, and 0.73 eV at 300 K. The two states' parabolas cross 0.00 eV up, which is the classical barrier to capture without light. Any error in HSE06's gap passes into these energies.", "At a charge of +2, 0 and −2 at least one starting structure didn't settle, or moved atoms too far out for this cell, and is left out. Where Cr has a partly filled d or f shell, its levels are less sure, since its starting structures and spins come from semilocal functionals, and a hybrid too can misplace such a shell.", "In such a compound of Pb and Ti, HSE06's gap may be too wide as well as too narrow, and the levels' depths err with it."], "on DD-RSH-CAM": ["Our DFT code then relaxed the perfect cell and eight of the defect's structures in DD-RSH-CAM, on the same lattice. The perfect cell's atoms moved by up to 0.05 Å, which gained 0.43 eV, and the defect's structures were given the same moves beforehand. The valence-band top and the gap of 3.86 eV are DD-RSH-CAM's by our DFT code for the crystal's own cell, whose atoms were relaxed likewise, but on a k-mesh and with its symmetry kept. That widened the gap by 0.10 eV. DD-RSH-CAM's share of exact exchange falls from 100% at short range to 17% at long range, which is the inverse of the crystal's electronic permittivity, and is half way between at 0.3 Å. Where a band edge is made of d levels whose shell isn't full, DD-RSH-CAM's gap can be far too wide: by 1 to 3 eV in the monoxides from MnO to NiO (Liu et al., 2020, J. Phys.: Condens. Matter 32, 015502). In our tests it is 0.7 eV too wide in TiO₂, whose shell is empty, and in LiCoO₂, whose cobalt has no moment, it is 6.5 eV where HSE06 gives 4.2.", "At each structure's end our DFT code searched for a lower electronic state, with the net spin free. The atoms were held in that search, so it can miss a state that is lower only once they have moved. At a charge of +4 it found a state 0.33 eV lower, with a net moment of 0.0 μB, which isn't counted, since a carrier is in a band or a wide orbital there, which gains too much by exchange with itself in so small a cell.", "With r²SCAN, VASP also relaxed the states that are stable or nearly so in a larger supercell, of 115 atoms whose images lie 12.2 Å apart, and corrected them likewise. That changed their energies by −0.02 eV at +3, −0.27 eV at +2, −0.07 eV at +1 and −0.04 eV at 0. DD-RSH-CAM wasn't run in that cell, and its energies at those charges are given the same changes. Any other charge takes the change of the nearest one that was repeated.", "As the Fermi level rises through the gap, the defect's charge seems to go from +3 to +1, then 0, then −2. (+3/+1) isn't settled, and came out 0.44 eV above the valence-band top and 3.42 eV below the conduction-band bottom. Whatever that state's energy, the charges 0 and −2 cross 2.81 eV above the valence-band top and 1.05 eV below the conduction-band bottom. The charge of 0 may not be stable at all, since the state at a charge of −1 may lie lower.", "Counting from the valence-band top, the study from r²SCAN's energies, in HSE06's gap of 3.1 eV, has (+3/+1) at 0.99 eV; (+1/0) at 1.55 eV. That puts (+3/+1) 2.07 eV and (+1/0) 1.50 eV below HSE06's conduction-band bottom.", "At a charge of +3, with one unpaired electron and 77% of the atoms' spin on one Cr, it has 5 O at 1.51 to 1.87 Å, where Pb had 8 O at 2.44 to 2.84 Å (of which 3 O are now 3.32 to 3.35 Å away), and lies 0.9 Å off the site, and one O atom has moved 2.6 Å towards the defect's site. At a charge of +1, with three unpaired electrons and 95% of the atoms' spin on one Cr, it has 5 O at 1.85 to 2.07 Å, where Pb had 8 O at 2.44 to 2.84 Å (of which 3 O are now 2.95 to 3.44 Å away), and lies 0.7 Å off the site. At a charge of 0, with four unpaired electrons and 91% of the atoms' spin on one Cr, it has 4 O at 1.98 Å, where Pb had 8 O at 2.44 to 2.84 Å (of which 4 O are now 3.31 Å away), and lies 1.1 Å off the site. At a charge of −2, with four unpaired electrons and 62% of the atoms' spin on one Cr, it has 4 O at 1.98 Å, where Pb had 8 O at 2.44 to 2.84 Å (of which 4 O are now 3.30 to 3.40 Å away), and lies 1.1 Å off the site.", "The defect's own relaxation in DD-RSH-CAM gained 0.67 eV at +4, 0.41 eV at +3, 0.10 eV at +2, 0.05 eV at +1, 0.08 eV at 0 and 1.25 eV at −2.", "The following capture's numbers are only for information, and aren't settled, since its level isn't. Of that relaxation, 0.32 eV is the correction for the cell's size, mostly for the ions' polarisation beyond it. The motion and its forces are only those within the cell. By the forces that set off that motion, the phonons' mean energy is 56 meV, and so the Huang–Rhys factor is 41. That makes the band 0.84 eV wide at half its height in the cold, and 0.94 eV at 300 K. The two states' parabolas cross 0.00 eV up, which is the classical barrier to capture without light. Any error in DD-RSH-CAM's gap passes into these energies.", "At a charge of +2, 0 and −2 at least one starting structure didn't settle, or moved atoms too far out for this cell, and is left out. Where Cr has a partly filled d or f shell, its levels are less sure, since its starting structures and spins come from semilocal functionals, and a hybrid too can misplace such a shell.", "The search can miss holes that are trapped on separate anions, and the hybrid was given a further start for them only where its notes say so, on one choice of atoms. So a state with several holes may lie lower than any here, by some tenths of an eV or more, which would move or add levels on the valence band's side."]}, "run_times": ["HSE06 single point, with a search for lower states, in our DFT code, 2 runs (60 atoms): 396 to 420 s each on 8 vCPUs (AMD EPYC, Intel Xeon).", "HSE06 relaxation, with a search for lower states, in our DFT code, 9 runs (60 atoms): 192 to 4,688 s each on 8 vCPUs (AMD EPYC, Intel Xeon).", "HSE06 band edges of the host in our DFT code (5 atoms): 8 s on 16 vCPUs (AMD EPYC).", "HSE06 relaxation of the host's own cell in our DFT code (5 atoms): 46 s on 8 vCPUs (Intel Xeon).", "HSE06 band edges of the host in our DFT code (5 atoms): 23 s on 8 vCPUs (Intel Xeon).", "DD-RSH-CAM single point, with a search for lower states, in our DFT code, 2 runs (60 atoms): 433 to 3,373 s each on 8 vCPUs (AMD EPYC, Intel Xeon).", "DD-RSH-CAM relaxation, with a search for lower states, in our DFT code, 10 runs (60 atoms): 430 to 7,403 s each on 8 vCPUs (AMD EPYC, Intel Xeon).", "DD-RSH-CAM band edges of the host in our DFT code (5 atoms): 13 s on 16 vCPUs (AMD EPYC).", "DD-RSH-CAM relaxation of the host's own cell in our DFT code (5 atoms): 74 s on 8 vCPUs (Intel Xeon).", "DD-RSH-CAM band edges of the host in our DFT code (5 atoms): 29 s on 8 vCPUs (AMD EPYC).", "HSE06 single point of a reference in our DFT code, 2 runs (1 to 2 atoms): 18 to 29 s each on 8 vCPUs (AMD EPYC).", "r²SCAN single point, with a search for lower states, in our DFT code, 4 runs (60 atoms): 57 to 169 s each on 8 vCPUs (Intel Xeon).", "r²SCAN single point of a reference in our DFT code, 2 runs (1 to 2 atoms): 4 to 8 s each on 8 vCPUs (AMD EPYC)."]}